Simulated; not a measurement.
{"formula": "K2MnRh2S6", "space_group": "C2/m", "property": "altermagnetism and spin splitting", "method": {"name": "r²SCAN", "program": "dft", "known_error": "Its classing of a given order agreed with a second analysis for all 137 antiferromagnets in our tests, so it is as sure as the calculated order and structure."}, "notes": ["These values belong to the calculated collinear order, which may well not be the real one, and another order would have others.", "The remaining notes are on the crystal's structure and ground state.", "r²SCAN can choose the wrong magnetic order, or give one to a crystal that really has none."], "caution": "The crystal's structure or ground state is in some doubt; see the notes after the results.", "values": {"is_altermagnet": false, "largest_spin_moment_within_a_sphere_μB": 3.09}, "structure": {"cell": {"a": 6.143, "b": 10.659, "c": 7.497, "beta": 106.16}, "sites": [["K", "4g", 0, 0.1679, 0], ["Mn", "2c", 0, 0, 0.5], ["Rh", "4h", 0, 0.3326, 0.5], ["S", "4i", 0.2748, 0, 0.33], ["S", "8j", 0.2237, 0.1647, 0.6695]], "relaxed_in": "r²SCAN", "starting_structure": "a calculated one from the Alexandria database"}, "ground_state": {"method": "r²SCAN", "program": "dft", "energy_above_hull_meV_per_atom": 0, "magnetic_order": "antiferromagnetic"}, "notes_on_the_results": {"notes": ["In the calculated order, spins are opposed in 2/3 of the Mn–Mn pairs at 6.15 Å and in none at 7.50 Å. The real crystal's pattern can be another.", "It isn't an altermagnet, since a translation takes one spin's atoms to the other's, which makes the two spins' bands the same at every k-point. None of the orders that were searched is one.", "The remaining notes are on the crystal's structure and ground state.", "Without a U, the gap in r²SCAN of a compound with moments on an open d shell can be several times too narrow."]}}